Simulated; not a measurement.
{"formula": "LaRuIrP2", "space_group": "I-4m2", "property": "Mössbauer parameters", "of": {"nucleus": "99Ru"}, "method": {"name": "r²SCAN", "program": "dft", "known_error": "In our tests its isomer shifts missed 11 measured ones by 0.06 mm/s on average, of a range of 1.9."}, "notes": ["The parameters are for atoms at rest. Velocities are for the γ ray of 89.4 keV. The coupling is eQVzz, for the excited level's tabulated quadrupole moment Q of +231 mb (Stone, IAEA, INDC(NDS)-0833, 2021).", "The isomer shift is against Ru metal, from the density at the nucleus by a straight line that is fitted to the measured shifts of 11 sites. Four of those are complex ions, which we calculated in salts of our own choice. We haven't compared this nucleus's calculated couplings with measured ones.", "Spin–orbit coupling is left out, which can move the gradients at and beside Ir. In our tests it moved some heavy elements' by next to nothing, and Bi's in Bi₂Se₃ by over half."], "caution": "Some of these results are doubtful; see the notes after them.", "values": {"sites": {"Ru": {"isomer_shift_mm_per_s": -0.45, "quadrupole_coupling_mm_per_s": 0.04, "Vzz_1e21_V_per_m2": 0.48, "asymmetry": 0, "Vzz_axis": "along c"}}}, "structure": {"cell": {"a": 3.97, "c": 11.445}, "sites": [["La", "2a", 0, 0, 0], ["Ru", "2c", 0, 0.5, 0.25], ["Ir", "2d", 0, 0.5, 0.75], ["P", "4e", 0, 0, 0.3573]], "relaxed_in": "r²SCAN", "starting_structure": "a calculated one from the Alexandria database"}, "ground_state": {"method": "r²SCAN", "program": "dft", "energy_above_hull_meV_per_atom": 27, "magnetic_order": "none"}, "notes_on_the_results": {"notes": ["At Ru, a coarser mesh of k-points changes the quadrupole coupling by 0.01 mm/s.", "By Löwdin's projections, Ru's d orbitals hold 7.49 electrons, and dxy + dx²−y² − (dxz + dyz)/2 − dz² is −0.21, with z along the axis of Vzz. These counts move charge from anions to cations, so they compare only between sites with like neighbours, and to about 0.03 electron. A positive imbalance makes Vzz more positive, but uneven p orbitals, which aren't counted, often outweigh it."]}, "run_times": {"this_property": ["r²SCAN single point with electric field gradients, 2 runs (5 atoms): 19 s (2,048 k-points) and 39 s (4,608 k-points) on 4 vCPUs (AMD EPYC).", "r²SCAN single point (5 atoms, 972 k-points): 18 s on 4 vCPUs (Intel Xeon).", "Together these used 5.1 vCPU-minutes."]}}